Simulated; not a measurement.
{"formula": "La5Cu4AuAl15", "space_group": "I4mm", "property": "Bader charges", "method": {"name": "r²SCAN, with Bader's analysis of the density", "program": "our DFT code", "known_error": "In our tests on over 100 crystals, our DFT code's and VASP's mean charges of an element differed by 0.01 e in the median, and by about 0.3 e at most, in perchlorates, where our DFT code's match a calculation with all the electrons."}, "notes": ["Sites are numbered by element in the order of the structure's list, and are given only where an element's atoms differ by 0.05 e or more.", "A Bader charge is not an oxidation state: in a salt it's usually smaller, and in an alloy it also counts how the atoms share the space.", "Our own script averages the atoms' charges, and gives any maximum of the density on a bond between two like atoms of a non-metal or metalloid to those atoms.", "Electrons between the atoms, as in an electride, count as an atom's unless the density has a maximum there.", "The values leave out spin–orbit coupling."], "structure": {"cell": {"a": 4.307, "c": 53.507}, "sites": [["La", "2a", 0, 0, 0], ["La", "2a", 0, 0, 0.1988], ["La", "2a", 0, 0, 0.3971], ["La", "2a", 0, 0, 0.5996], ["La", "2a", 0, 0, 0.798], ["Cu", "2a", 0, 0, 0.0726], ["Cu", "2a", 0, 0, 0.2709], ["Cu", "2a", 0, 0, 0.6718], ["Cu", "2a", 0, 0, 0.87], ["Au", "2a", 0, 0, 0.472], ["Al", "2a", 0, 0, 0.118], ["Al", "2a", 0, 0, 0.3162], ["Al", "2a", 0, 0, 0.5191], ["Al", "2a", 0, 0, 0.7172], ["Al", "2a", 0, 0, 0.9154], ["Al", "4b", 0, 0.5, 0.0498], ["Al", "4b", 0, 0.5, 0.1491], ["Al", "4b", 0, 0.5, 0.2482], ["Al", "4b", 0, 0.5, 0.3473], ["Al", "4b", 0, 0.5, 0.4463]], "relaxed_in": "r²SCAN", "starting_structure": "a calculated one from the Materials Project"}, "values": {"mean_charges_e": {"La": 1.38, "Cu": -2.21, "Au": -3.07, "Al": 0.33}, "charges_of_unlike_sites_e": {"La1": 1.44, "La2": 1.36, "La3": 1.36, "La4": 1.37, "La5": 1.36, "Al1": -0.27, "Al2": -0.26, "Al3": -0.13, "Al4": -0.27, "Al5": -0.22, "Al6": 0.57, "Al7": 0.55, "Al8": 0.56, "Al9": 0.55, "Al10": 0.85}, "mean_basin_volumes_Å3": {"La": 22.8, "Cu": 25.7, "Au": 35.0, "Al": 16.3}}, "ground_state": {"method": "r²SCAN", "program": "our DFT code", "energy_above_hull_meV_per_atom": 2, "magnetic_order": "none"}, "run_times": {"this_property": ["Our DFT code, r²SCAN single point with Bader charges (25 atoms, 225 k-points): 43 s on 16 vCPUs (AMD EPYC)."]}}